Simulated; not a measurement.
{"material": "amorphous InGaZnO₄", "defect": "Ta in place of Ga", "method": "These results are calculated by density functional theory, in the hybrid HSE06 unless a key names another functional. The film is modelled by 6 periodic cells, with no surface, which were chosen from 8 for a low energy and a wide gap. First the learned potential PET-MAD-S 1.6 quenched them from the melt at about 60 K/ps, with springs to keep hot anions from pairing. r²SCAN then aged each by keeping whichever of over 100 local disturbances lowered it, and r²SCAN+rVV10 relaxed it to zero stress. Plain r²SCAN then relaxed its atoms once more. Each site is a random Ga atom of a cell. The film only relaxes about the defect, and isn't melted or annealed with it, so an impurity that was there during growth may be bonded otherwise. Our plane-wave PAW DFT code relaxed each charge at fixed volume and spin, first in r²SCAN (500 eV) from distorted starts and from the neighbouring charges' structures, and then in HSE06 (450 eV) from the best of those, at the k-point (¼, ¼, ¼), with Γ too for the band edges. Spin–orbit coupling and zero-point motion are left out. Charged cells have Kumagai and Oba's correction, and vertical levels that of Gake et al., both in our own code, with the film's dielectric constants from perturbation theory in r²SCAN, at Γ in one to three of its cells. A carrier that is trapped away from the defect gets a point charge of its own, even in a neutral cell. Where such a neutral has one pair and no spin, the defect's point charge is shifted by the dipole of the ions' moves. With a distant carrier the correction is rough, and can be off by more than the error stated below.", "known_error": "In our tests, mostly on vacancies, H and main-group guests in oxides and nitrides, a site's thermodynamic level in HSE06 moved by 0.05 eV in VASP at the same structures (root mean square), by 0.2 in a cell four times as large, and by 0.2 with 60% more starts, which moved a mean of six sites by 0.1. Most hardly moved, and a few by 1 eV or more. Those starts moved HSE06's vertical levels by 0.4 eV, and formation energies in both HSE06 and r²SCAN by 0.2, apart from two sites in Si₃N₄. Where we compared them, HSE06's gaps of such cells lay from about 1.5 eV under measured ones (SiO₂ and AlN) to about 1 over (Nb₂O₅), so whether a level near an edge is in a real film's gap isn't settled.", "check_against_measurements": "In HSE06, eleven vertical levels in amorphous oxides were 0.9 eV from measured absorption, photoemission and detrapping energies (root mean square), which misses our bar of 0.6, though an absorption also has the attraction that these leave out. The error in a change was 1.2 eV, against 2.1 for predicting none. HSE06's thermodynamic levels in two silicate glasses failed against redox potentials in melts: under 80% of pairs were in order, and changes were worse than predicting none. A melt compensates each charge and these cells don't, and the errors follow the defect's charge, by about 1 eV for each unit.", "definitions": "A level is the Fermi level at which two relaxed charges are equal in energy, whatever barrier lies between them. A vertical level keeps the atoms of its first charge, and has no attraction between electron and hole. Each method's edges are its own highest filled and lowest empty levels of the same cell with nothing added. They can be tail states, and they and the film's own traps can lie on the miscoordinated atoms that a fast quench leaves. U is the level at which a charge gains an electron less that at which it loses one. It is given only at sites where every carrier is on or beside the defect, and the spin on the Ta changes in both steps with no bond between anions made or broken, so its mean needn't be the difference of the mean levels. A carrier counts as spread if under about half of it lies in a sphere of 15 atoms' volume. So small a cell can't hold a shallow, hydrogen-like state. A state with no unpaired electron is spin-restricted. Each method has its own state of each charge, which is the lowest that it found before any correction, except that one with a spread carrier has to be 0.7 eV lower to count, and one with a carrier trapped elsewhere 0.5 eV. Charges that weren't tried can be lower, as the film itself can trap further carriers. A bond is any contact within 0.45 Å of the covalent radii's sum that no third atom bridges at over 80°. But two cations, or two anions, that have two N or O neighbours in common count as bonded only if they share a filled orbital near the gap. Formation energies have the Fermi level at the method's own valence edge, and exchange atoms with bcc Ta and α-Ga. They leave out what the glass itself gained, where undoing the defect shows a gain. If the Ta held all the change, its formal valence would be the charge plus 3. An atom's spin or share is that in its Voronoi cell. Where a state lists contacts between the film's cations, two that have an N or O neighbour in common appear only if they share a filled orbital near the gap. A real bond can be missing from that list.", "charges_tried": ["+2", "+1", "0", "−1"], "site": "2 of 6", "place_angstrom": [1.26, 4.55, 8.1], "bonds_of_the_Ga_that_was_there_in_r2scan": "O at 1.83, O at 1.85, O at 1.87, O at 2.01, O at 2.02 Å", "the_host_cells_atoms_by_number_of_bonds_in_r2scan": {"Ga": {"4": 6, "5": 8, "6": 1}, "In": {"5": 10, "6": 5}, "O": {"3": 24, "4": 36}, "Zn": {"4": 9, "5": 6}}, "structure_before_relaxing_made_from_the_r2scan_host": {"lattice_angstrom": [[10.762, 0.066, 0.097], [0.063, 10.805, 0.177], [0.095, 0.18, 10.939]], "positions_angstrom": {"Ga1": [2.59, 1.94, 9.95], "Ga2": [9.46, 5.18, 1.3], "Ga3": [8.39, 5.13, 3.94], "Ga4": [6.29, 9.72, 11.12], "Ga5": [4.01, 0.73, 1.12], "Ga6": [6.74, 2.55, 2.58], "Ga7": [10.68, 6.8, 5.81], "Ga8": [8.2, 8.57, 4.91], "Ga9": [0.87, 7.82, 10.65], "Ga10": [3.27, 10.95, 4.59], "Ga11": [10.82, 9.31, 8.26], "Ga12": [5.03, 8.96, 6.16], "Ga13": [10.84, 10.17, 5.41], "Ga14": [7.65, 3.0, 7.92], "In15": [9.28, 6.02, 9.02], "In16": [0.11, 2.49, 3.29], "In17": [4.53, 4.32, 8.61], "In18": [1.58, 4.73, 0.12], "In19": [3.79, 6.86, 1.08], "In20": [5.02, 1.25, 7.4], "In21": [2.47, 7.81, 7.76], "In22": [6.45, 4.66, 0.59], "In23": [7.12, 6.26, 6.6], "In24": [5.58, 7.35, 9.18], "In25": [9.94, 1.98, 0.24], "In26": [10.5, 1.49, 8.12], "In27": [7.66, 9.73, 8.04], "In28": [9.11, 10.71, 2.88], "In29": [1.54, -0.77, 1.87], "O30": [0.79, 1.58, 9.8], "O31": [6.65, 2.2, 6.33], "O32": [8.01, 4.81, 7.81], "O33": [10.56, 5.55, 7.14], "O34": [3.7, 5.92, 4.23], "O35": [1.93, 3.27, 3.97], "O36": [2.5, 5.78, 7.56], "O37": [8.74, 2.41, 9.47], "O38": [5.19, 3.3, 3.35], "O39": [0.21, 6.23, 1.0], "O40": [3.24, 0.99, 2.78], "O41": [0.17, 4.73, 9.59], "O42": [0.91, 6.65, 4.17], "O43": [9.47, 10.35, 9.03], "O44": [1.7, 10.01, 4.28], "O45": [2.45, 6.85, 10.43], "O46": [6.78, 5.02, 4.88], "O47": [5.78, 6.3, 1.88], "O48": [5.98, 2.78, 8.81], "O49": [10.55, 3.63, 1.44], "O50": [3.52, 1.16, 5.84], "O51": [9.92, 0.97, 4.46], "O52": [4.34, 8.73, 8.19], "O53": [4.11, 3.74, 6.53], "O54": [4.89, 8.53, 10.82], "O55": [5.25, 6.01, 7.52], "O56": [10.02, 9.07, 4.0], "O57": [6.51, 7.97, 5.59], "O58": [0.98, 3.03, 7.03], "O59": [4.65, 9.75, 4.46], "O60": [8.87, 6.41, 2.65], "O61": [7.66, 8.47, 0.38], "O62": [3.41, 2.37, 0.53], "O63": [7.3, 1.08, 3.52], "O64": [8.87, 6.82, 5.34], "O65": [8.54, 0.46, 0.73], "O66": [9.07, 2.29, 6.86], "O67": [7.85, 4.05, 2.41], "O68": [2.81, 10.54, 0.41], "O69": [7.53, 7.61, 8.38], "O70": [5.66, 10.69, 1.51], "O71": [9.84, 4.11, 4.41], "O72": [6.04, 10.35, 6.89], "O73": [6.3, 2.59, 0.79], "O74": [10.92, 0.94, 1.97], "O75": [0.5, 8.24, 6.59], "O76": [1.64, 9.1, 9.21], "O77": [10.29, 7.79, 9.43], "O78": [2.63, 3.78, 9.35], "O79": [3.59, 0.92, 8.82], "O80": [8.37, 5.52, 10.86], "O81": [0.57, 10.71, 7.01], "O82": [2.87, 4.91, 1.76], "O83": [3.44, 7.96, 5.93], "O84": [5.09, 5.59, 10.27], "O85": [6.61, 10.75, 9.64], "O86": [8.71, 9.92, 6.14], "O87": [10.83, 8.96, 1.07], "O88": [7.55, 9.1, 3.23], "O89": [2.63, 8.15, 2.28], "Zn90": [9.31, 9.74, 10.92], "Zn91": [3.38, 3.04, 2.48], "Zn92": [2.5, 2.79, 5.85], "Zn93": [7.36, 7.53, 2.01], "Zn94": [2.01, 5.19, 3.55], "Zn95": [7.1, 1.61, 10.35], "Zn96": [2.75, 7.88, 4.16], "Zn97": [6.07, 10.35, 3.41], "Zn98": [5.56, 3.35, 5.28], "Zn99": [5.35, 5.39, 3.52], "Zn100": [10.04, 3.86, 6.28], "Zn101": [10.63, 7.55, 2.73], "Zn102": [8.13, 1.13, 5.47], "Zn103": [3.49, 9.87, 9.66], "Zn104": [3.84, 5.79, 6.11], "Ta105": [1.26, 4.55, 8.1]}}, "gap_in_hse06_ev": 2.61, "gap_in_r2scan_ev": 1.39, "levels": [{"charges": "+2/+1", "above_valence_edge_in_hse06_ev": null, "below_conduction_edge_in_hse06_ev": null, "notes_on_hse06": ["Here there is no value, as a carrier is spread over the cell at charge +1."]}, {"charges": "+1/0", "above_valence_edge_in_hse06_ev": null, "below_conduction_edge_in_hse06_ev": null, "notes_on_hse06": ["Here there is no value, as a carrier is spread over the cell at charge +1 and 0."]}, {"charges": "0/−1", "above_valence_edge_in_hse06_ev": null, "below_conduction_edge_in_hse06_ev": null, "notes_on_hse06": ["Here there is no value, as a carrier is spread over the cell at charge 0 and −1."]}], "states_in_hse06": [{"charge": "+2", "unpaired_electrons": 0, "lowest_of_the_charges_tried_at_fermi_levels": "throughout the gap", "formation_energy_in_r2scan_ev": -5.53, "correction_included_in_hse06_ev": 0.82, "bonds_of_the_added_Ta": "O at 1.86, O at 1.88, O at 1.89, O at 1.96, O at 2.01 Å", "unpaired_electrons_tried_in_either_method": [0], "starts": {"HSE06": 2, "r²SCAN": 6}, "largest_force_ev_per_angstrom": 0.029, "relaxed_positions_of_atoms_that_moved_over_0.15_angstrom": {"In15": [9.07, 6.14, 9.12], "In21": [2.47, 8.0, 7.61], "O32": [8.21, 4.8, 7.7], "O33": [10.77, 5.51, 6.92], "Zn100": [9.81, 3.92, 6.28]}}, {"charge": "+1", "unpaired_electrons": 1, "carriers": "some spread over the cell", "bonds_of_the_added_Ta": "O at 1.85, O at 1.88, O at 1.89, O at 1.96, O at 2.01 Å", "atoms_with_most_spin": [{"atom": "In18", "spin": 0.03, "from_the_added_atom_angstrom": 3.2, "bonds": "O at 2.06, O at 2.16, O at 2.17, O at 2.30, O at 2.33, O at 2.35 Å"}], "unpaired_electrons_tried_in_either_method": [1], "starts": {"HSE06": 3, "r²SCAN": 8}, "largest_force_ev_per_angstrom": 0.013, "relaxed_positions_of_atoms_that_moved_over_0.15_angstrom": {"Ga7": [10.71, 6.88, 5.67], "In15": [9.06, 6.15, 9.12], "In21": [2.48, 7.99, 7.62], "O32": [8.23, 4.8, 7.68], "O33": [10.81, 5.5, 6.88], "O41": [0.12, 4.81, 9.45], "Zn100": [9.79, 3.93, 6.28]}}, {"charge": "0", "unpaired_electrons": 0, "carriers": "some spread over the cell", "bonds_of_the_added_Ta": "O at 1.85, O at 1.88, O at 1.89, O at 1.95, O at 2.01 Å", "other_minima": [{"uncorrected_energy_over_this_in_hse06_ev": 0.73, "unpaired_electrons": 2}], "unpaired_electrons_tried_in_either_method": [0, 2], "starts": {"HSE06": 4, "r²SCAN": 11}, "largest_force_ev_per_angstrom": 0.031, "relaxed_positions_of_atoms_that_moved_over_0.15_angstrom": {"Ga7": [10.71, 6.89, 5.66], "In15": [9.06, 6.14, 9.12], "In21": [2.48, 7.98, 7.63], "O32": [8.24, 4.79, 7.66], "O33": [10.84, 5.49, 6.86], "O41": [0.1, 4.81, 9.44], "Zn100": [9.78, 3.93, 6.28]}}, {"charge": "−1", "unpaired_electrons": 1, "carriers": "some spread over the cell", "bonds_of_the_added_Ta": "O at 1.82, O at 1.90, O at 1.91, O at 1.97, O at 1.97 Å", "atoms_with_most_spin": [{"atom": "In18", "spin": 0.33, "from_the_added_atom_angstrom": 3.3, "bonds": "O at 2.13, O at 2.21, O at 2.22 Å"}], "unpaired_electrons_tried_in_either_method": [1, 3], "starts": {"HSE06": 2, "r²SCAN": 10}, "largest_force_ev_per_angstrom": 0.025, "relaxed_positions_of_atoms_that_moved_over_0.15_angstrom": {"Ga2": [9.32, 5.14, 1.34], "Ga7": [10.71, 6.88, 5.63], "In15": [9.05, 6.12, 9.12], "In18": [1.57, 4.6, 0.36], "In21": [2.47, 8.0, 7.62], "O32": [8.25, 4.78, 7.63], "O33": [10.93, 5.44, 6.72], "O36": [2.53, 5.94, 7.66], "O39": [0.08, 6.13, 0.93], "O41": [0.06, 4.79, 9.32], "O42": [0.93, 6.72, 4.0], "O45": [2.4, 6.73, 10.51], "O49": [10.21, 3.53, 1.56], "O62": [3.55, 2.39, 0.44], "O67": [7.66, 4.16, 2.44], "O71": [9.69, 4.09, 4.41], "O78": [2.66, 3.69, 9.13], "O82": [3.02, 4.98, 1.87], "Zn100": [9.78, 3.91, 6.29]}}]}